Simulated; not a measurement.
{"formula": "PdAuF6", "space_group": "P-1", "property": "magnetic ground state among collinear orders", "method": {"name": "r²SCAN+rVV10", "program": "dft", "known_error": "On insulators without a U in our tests, it told rightly whether a magnet has a net moment or is an antiferromagnet in 124 of 135, missed measured ordered moments by 0.4 μB on average, and gave an order to 9 of 22 that really have none. Its competing phases and elements may have used any of our builds. Put on one zero, their energies agreed within 0.13 meV per atom in nine of ten, but about one magnetic run in fifty ended in another state."}, "notes": ["The moments are spins alone, and a site's is that within a sphere whose radius is about 0.4 of its atom's shortest bond.", "A label such as F2 counts that element's sites, in the structure's order.", "The values with spin–orbit coupling rest on a further run, with no atom moved and the spins started along c. All the others leave it out.", "Without a U, the gap in r²SCAN+rVV10 of a compound with moments on an open d shell can be several times too narrow.", "With spin–orbit coupling a gap in r²SCAN+rVV10 is usually too narrow, so it needn't be nearer the real one than the gap without."], "caution": "Some of these results are doubtful; see the notes after them.", "structure": {"cell": {"a": 5.068, "b": 4.822, "c": 5.345, "alpha": 72.21, "beta": 70.51, "gamma": 60.14}, "sites": [["Pd", "1a", 0, 0, 0], ["Au", "1h", 0.5, 0.5, 0.5], ["F", "2i", 0.06, 0.7408, 0.7531], ["F", "2i", 0.2462, 0.6061, 0.2179], ["F", "2i", 0.365, 0.0435, 0.7759]], "relaxed_in": "r²SCAN+rVV10", "starting_structure": "a calculated one from the Alexandria database"}, "values": {"magnetic_order": "antiferromagnetic", "kind_of_order_is_decided_in_this_method": true, "net_moment_μB_per_formula_unit": 0.0, "site_moments_μB": {"Pd": [0.1, -0.1], "Au": [0.52, -0.52], "F2": [0.08, -0.08], "F1": [0.08, -0.08]}, "with_spin_orbit": {"sizes_of_spin_moments_μB": {"Au": 0.48}}, "without_it_on_the_same_k_points": {"sizes_of_spin_moments_μB": {"Au": 0.52}}, "list_of_orders": [{"order": "the ground state's order (spins opposed in all of the Au–Au pairs at 4.82 Å, none at 4.96 Å and none at 5.34 Å)", "energy_meV_per_magnetic_atom": -2.4}, {"order": "spins opposed in none of the Au–Au pairs at 4.82 Å, all at 4.96 Å and all at 5.34 Å", "energy_meV_per_magnetic_atom": -0.6}, {"order": "parallel spins", "energy_meV_per_magnetic_atom": 0}, {"order": "spins opposed in none of the Au–Au pairs at 4.82 Å, all at 4.96 Å and none at 5.34 Å", "energy_meV_per_magnetic_atom": 1.2}]}, "ground_state": {"method": "r²SCAN+rVV10", "program": "dft", "energy_above_hull_meV_per_atom": 49}, "notes_on_the_results": {"notes": ["By their coarse meshes of k-points, the list's energies can be several meV off.", "Started from a learned potential's guess instead, DFT relaxes the crystal into another form, with space group P-1 and 13.28 Å³ per atom, which is 7 meV per atom lower, and which the energy above the hull doesn't count. That form is antiferromagnetic, with moments of up to 0.58 μB within atomic spheres.", "Spins are opposed in all of the Au–Au pairs at 4.82 Å and in none at 4.96 Å. The spins form alternating (110) layers, 4.0 Å apart.", "This is the lowest state found from 14 collinear starts. The list's distances and energies, per Au, are from rougher runs with fewer k-points, on the structure relaxed from parallel spins. With the two compared states relaxed and with the full k-points, this state lies 2.4 meV per Au below parallel spins. The list leaves out further states, from +1.5 up."]}}